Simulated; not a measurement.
{"formula": "Ra2YbWO6", "space_group": "Fm-3m", "property": "a calculation that gave no result", "of": {"calculation": "the spins' linear response", "settings": {"transition": "Curie", "functional": "r2SCAN"}}, "method": {"name": "the spins' linear response, for the crystal as relaxed in r²SCAN+U (U = 3 eV on W)", "program": "dft"}, "notes": ["The remaining notes are on the crystal's structure and ground state.", "Nearly all the compounds of Ra from which the hull is built are copies of like elements' compounds, so a missing competing phase is likelier than usual.", "r²SCAN binds trivalent Yb too weakly, by about 0.6 eV for each Yb atom beyond its usual error, and divalent YbCl₂ by 0.4, in our tests against measurement. It also puts Yb's filled 4f levels too high, which narrows the gap of a compound of divalent Yb or closes it.", "r²SCAN+U can choose the wrong magnetic order, or give one to a crystal that really has none."], "caution": "The crystal's structure or ground state is in some doubt; see the notes after the results.", "structure": {"cell": {"a": 8.48}, "sites": [["Ra", "8c", 0.25, 0.25, 0.25], ["Yb", "4a", 0, 0, 0], ["W", "4b", 0.5, 0.5, 0.5], ["O", "24e", 0.2688, 0, 0]], "relaxed_in": "r²SCAN+U (U = 3 eV on W)", "starting_structure": "a guess, made by putting other elements into another crystal's structure, with its cell estimated from like compounds, by learned potentials and a fit to DFT's volumes"}, "ground_state": {"method": "r²SCAN+U", "program": "dft", "energy_above_hull_meV_per_atom": 6, "magnetic_order": "ferrimagnetic"}, "notes_on_the_results": {"notes": ["The calculation in r²SCAN gave no ordering temperature. The response leaves out the U with which the crystal was relaxed. In this calculation the moments die, so there is nothing to couple.", "The remaining notes are on the crystal's structure and ground state.", "The crystal lies 6 meV per atom above another structure of this formula, one built by analogy with a form of Ba₂TbWO₆, in space group I4/mmm.", "A distortion to a lower symmetry strains the crystal by up to 0.4%, which is averaged out in the structure that is given.", "The crystal comes out as a metal with its U, which suits insulators: a U favours moments, and an order of charges or orbitals that would open a gap can be missed."]}, "run_times": {"this_calculation": ["r²SCAN single point (10 atoms, 98 k-points, spin-polarised, light settings): 78 s on 4 vCPUs (Intel Xeon)."]}}